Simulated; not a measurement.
{"formula": "Na3POS3", "space_group": "Cmc2_1", "property": "phonon spectrum", "method": {"name": "harmonic phonons by finite displacements in r²SCAN", "program": "The DFT code for the forces and phonopy 4.13 for the dynamical matrices, with our own scripts for the force constants, their interpolation and the sums", "known_error": "In our tests of r²SCAN on insulators without moments, the highest optical frequency at Γ, without any longitudinal shift, was typically 1.3% from the measured one (91 crystals) and the entropy at 298 K 1.2% (62), with nine in ten within about 6 and 4%, but one soft polar mode was 30% too low. Those tests had phonopy's usual interpolation, and not this one, which hasn't been tested against measurement. It's least sure for the softest sound waves, which it can make too stiff or too soft, and so for the displacements, above all in layers, chains or molecules."}, "notes": ["The force constants are from frozen waves at 6 distinct wavevectors, on a superlattice that is at least 11 Å across.", "The LO–TO splitting is from Born charges and ε∞ found by perturbation theory with r²SCAN.", "The optical frequencies at Γ are without the shift of the longitudinal modes.", "The sums over the modes are given whether or not the crystal survives to each temperature, and leave out anharmonicity and thermal expansion.", "An instability between the calculated wavevectors could be missed, as could a weak one to a uniform strain.", "The Debye temperature is that of a Debye spectrum with the same mean frequency, and can lie far from the usual one, which rests on the sound waves.", "Wavevectors q are in the reciprocal axes of the conventional cell. After ≡ comes the shortest equivalent one.", "The remaining notes are on the crystal's structure and ground state.", "The gap in r²SCAN is typically 20 to 30% too narrow, by our tests."], "structure": {"cell": {"a": 9.51, "b": 11.568, "c": 5.89}, "sites": [["Na", "4a", 0, 0.1293, 0], ["Na", "8b", 0.202, 0.3825, 0.0459], ["P", "4a", 0, 0.2942, 0.4355], ["O", "4a", 0, 0.3033, 0.1765], ["S", "4a", 0, 0.1199, 0.5208], ["S", "8b", 0.1792, 0.3674, 0.5626]], "relaxed_in": "r²SCAN", "starting_structure": "a measured one from the Crystallography Open Database"}, "values": {"has_imaginary_modes": false, "highest_frequency_cm-1": 1059, "optical_frequencies_at_gamma_cm-1": [54, 62, 72, 73, 83, 94, 99, 107, 113, 116, 123, 131, 134, 152, 158, 158, 162, 164, 164, 164, 169, 180, 188, 190, 228, 232, 237, 246, 248, 253, 273, 297, 304, 396, 397, 418, 422, 467, 468, 535, 538, 575, 576, 1034, 1043], "highest_longitudinal_frequency_at_gamma_cm-1": 1059, "frequencies_at_zone_boundary_cm-1": {"q = (1, 0, 0) ≡ (0, 1, 0)": [36, 48, 69, 70, 70, 72, 83, 86, 90, 100, 101, 108, 114, 125, 138, 142, 148, 153, 158, 160, 162, 167, 167, 169, 189, 194, 196, 230, 231, 238, 251, 251, 252, 267, 299, 302, 397, 399, 418, 421, 466, 467, 520, 548, 593, 605, 1035, 1039], "q = (1/2, 1/2, 0)": [51, 58, 59, 60, 72, 77, 82, 87, 91, 93, 106, 108, 109, 113, 140, 144, 147, 152, 160, 161, 163, 166, 166, 167, 187, 191, 205, 213, 238, 241, 245, 250, 262, 266, 302, 302, 397, 398, 422, 422, 468, 468, 541, 546, 569, 620, 1036, 1038], "q = (0, 0, 1/2)": [62, 62, 65, 65, 72, 72, 85, 85, 94, 94, 114, 114, 119, 119, 135, 135, 141, 141, 148, 148, 161, 161, 169, 169, 209, 209, 214, 214, 230, 230, 250, 250, 269, 269, 308, 308, 395, 395, 418, 418, 469, 469, 535, 535, 575, 575, 1053, 1053], "q = (1/2, 1/2, 1/2)": [70, 70, 78, 78, 82, 82, 88, 88, 98, 98, 104, 104, 118, 118, 129, 129, 137, 137, 150, 150, 158, 158, 181, 181, 204, 204, 214, 214, 231, 231, 251, 251, 266, 266, 307, 307, 395, 395, 419, 419, 469, 469, 539, 539, 576, 576, 1047, 1047], "q = (1, 0, 1/2)": [75, 75, 80, 80, 82, 82, 93, 93, 106, 106, 112, 112, 114, 114, 127, 127, 134, 134, 141, 141, 163, 163, 178, 178, 208, 208, 219, 219, 222, 222, 251, 251, 266, 266, 306, 306, 396, 396, 417, 417, 468, 468, 550, 550, 571, 571, 1045, 1045]}, "dispersion_cm-1": {"(ζ, 0, 0)": {"ζ = 0": [0, 0, 0, 54, 62, 73, 76, 83, 94, 106, 107, 113, 123, 131, 132, 134, 158, 158, 161, 162, 164, 164, 169, 174, 180, 188, 190, 228, 237, 245, 246, 248, 253, 273, 297, 304, 396, 397, 418, 426, 467, 468, 535, 538, 575, 629, 1034, 1043], "ζ = 1/2*": [36, 45, 63, 66, 70, 75, 85, 88, 93, 101, 102, 108, 115, 123, 130, 133, 155, 156, 159, 160, 163, 166, 168, 170, 187, 188, 204, 215, 231, 239, 249, 252, 262, 266, 298, 305, 397, 399, 421, 422, 467, 468, 528, 558, 566, 622, 1036, 1039], "ζ = 1": [36, 48, 69, 70, 70, 72, 83, 86, 90, 100, 101, 108, 114, 125, 138, 142, 148, 153, 158, 160, 162, 167, 167, 169, 189, 194, 196, 230, 231, 238, 251, 251, 252, 267, 299, 302, 397, 399, 418, 421, 466, 467, 520, 548, 593, 605, 1035, 1039]}, "(0, ζ, 0)": {"ζ = 0": [0, 0, 0, 54, 62, 72, 73, 87, 94, 99, 107, 113, 116, 123, 134, 147, 152, 158, 161, 162, 164, 164, 164, 173, 180, 190, 204, 228, 232, 238, 246, 248, 256, 273, 297, 304, 397, 397, 418, 422, 468, 469, 538, 575, 576, 591, 1034, 1043], "ζ = 1/2*": [25, 33, 62, 68, 71, 75, 80, 81, 90, 96, 98, 105, 109, 130, 136, 142, 149, 158, 158, 161, 163, 166, 168, 172, 188, 189, 197, 232, 238, 239, 243, 248, 255, 270, 299, 302, 397, 399, 418, 422, 468, 468, 529, 556, 592, 597, 1034, 1041], "ζ = 1": [36, 48, 69, 70, 70, 72, 83, 86, 90, 100, 101, 108, 114, 125, 138, 142, 148, 153, 158, 160, 162, 167, 167, 169, 189, 194, 196, 230, 231, 238, 251, 251, 252, 267, 299, 302, 397, 399, 418, 421, 466, 467, 520, 548, 593, 605, 1035, 1039]}, "(0, 0, ζ)": {"ζ = 0": [0, 0, 0, 54, 62, 72, 73, 83, 94, 99, 107, 113, 116, 123, 131, 135, 152, 158, 162, 164, 164, 164, 169, 180, 187, 188, 192, 232, 237, 243, 246, 253, 265, 273, 297, 306, 396, 398, 418, 422, 467, 469, 535, 539, 575, 576, 1043, 1059], "ζ = 1/4*": [34, 37, 57, 66, 70, 73, 74, 87, 98, 100, 104, 110, 112, 123, 134, 136, 145, 145, 151, 154, 161, 164, 167, 183, 198, 200, 204, 225, 233, 239, 250, 255, 256, 274, 301, 309, 395, 397, 417, 420, 468, 470, 535, 537, 575, 575, 1047, 1057], "ζ = 1/2": [62, 62, 65, 65, 72, 72, 85, 85, 94, 94, 114, 114, 119, 119, 135, 135, 141, 141, 148, 148, 161, 161, 169, 169, 209, 209, 214, 214, 230, 230, 250, 250, 269, 269, 308, 308, 395, 395, 418, 418, 469, 469, 535, 535, 575, 575, 1053, 1053]}}, "density_of_states": {"bin_width_cm-1": 100, "percent_of_modes": [20, 32, 19, 8, 8, 8, 1, 0, 0, 0, 4]}, "mean_frequency_cm-1": 262, "mean_frequency_by_element_cm-1": {"Na": 156, "P": 468, "O": 488, "S": 225}, "debye_temperature_of_the_mean_frequency_K": 503, "widest_gap_cm-1": 405, "branch_groups": [{"branches": 34, "range_cm-1": [0, 274], "kinetic_energy_percent": {"Na": 51, "S": 39}}, {"branches": 2, "range_cm-1": [297, 310], "kinetic_energy_percent": {"S": 55, "P": 21, "Na": 14, "O": 11}}, {"branches": 2, "range_cm-1": [394, 399], "kinetic_energy_percent": {"O": 64, "S": 30}}, {"branches": 2, "range_cm-1": [417, 426], "kinetic_energy_percent": {"O": 70, "S": 24}}, {"branches": 2, "range_cm-1": [466, 470], "kinetic_energy_percent": {"S": 65, "P": 21, "O": 12}}, {"branches": 4, "range_cm-1": [520, 629], "kinetic_energy_percent": {"P": 67, "S": 28}}, {"branches": 2, "range_cm-1": [1034, 1059], "kinetic_energy_percent": {"O": 65, "P": 35}}], "zero_point_energy_meV_per_atom": 48.7, "vibrational_free_energy_meV_per_atom": {"50 K": 48, "100 K": 45, "200 K": 29, "298 K": 4, "600 K": -112, "1000 K": -323}, "vibrational_entropy_J_per_K_mol_atoms": {"50 K": 3.0, "100 K": 9.5, "200 K": 20.5, "298 K": 28.5, "600 K": 44.3, "1000 K": 56.6}, "isochoric_heat_capacity_J_per_K_mol_atoms": {"50 K": 6.1, "100 K": 12.7, "200 K": 18.7, "298 K": 21.2, "600 K": 23.7, "1000 K": 24.5}, "isochoric_specific_heat_at_298_K_J_per_g_K": 0.801, "mean_on_site_force_constant_N_per_m": {"Na": 40, "P": 543, "O": 318, "S": 135}, "rms_displacement_along_one_axis_at_298_K_Å": {"Na": 0.162, "P": 0.104, "O": 0.121, "S": 0.131}, "rms_displacement_along_one_axis_at_0_K_Å": {"Na": 0.077, "P": 0.048, "O": 0.062, "S": 0.06}, "rms_displacement_by_axis_at_298_K_Å": {"Na": {"a": 0.17, "b": 0.159, "c": 0.157}, "P": {"a": 0.107, "b": 0.106, "c": 0.099}, "O": {"a": 0.122, "b": 0.137, "c": 0.101}, "S": {"a": 0.126, "b": 0.126, "c": 0.14}}}, "ground_state": {"method": "r²SCAN", "program": "dft", "energy_above_hull_meV_per_atom": 0, "magnetic_order": "none"}, "notes_on_the_results": {"notes": ["For the interpolation, each force constant, apart from the dipoles' part, which is summed by Ewald's method, is shared among its pair's periodic images, with weights that fall as the seventh power of their distance, and the shares are then adjusted to meet Born and Huang's conditions of rotational invariance and zero stress. That leaves the modes at the superlattice's own wavevectors as they were calculated.", "The zone's boundary is listed only where a wave doubles the cell. The softest mode there has 48% of its kinetic energy on S, 32% on Na and 14% on P, and moves the atoms mostly along a.", "The dispersion's lines are in the reciprocal axes of the conventional cell, and run from Γ up to the wave that doubles the primitive cell. A point with * is interpolated, which is least sure for the lowest branches, and can make a real mode imaginary, or an imaginary one real. At ζ = 0 the longitudinal modes have their shift for that direction."]}, "run_times": {"this_property": ["r²SCAN single point (16 atoms, 64 k-points): 19 s on 4 vCPUs (AMD EPYC).", "r²SCAN single point, 119 runs: from 8 s (16 atoms, 64 k-points) to 20 s (32 atoms, 32 k-points) on 16 vCPUs, summing to 29 min.", "r²SCAN DFPT permittivity and Born charges with their ground state (16 atoms, 32 k-points, further k-points of its own for the field's response): 17 s on 16 vCPUs (AMD EPYC).", "phonopy, phonon spectrum and thermal properties from given force constants (16 atoms): 3 s on 4 vCPUs (AMD EPYC).", "phonopy, phonon spectrum and thermal properties from given force constants (16 atoms): 23 s on 1 vCPU (Intel Xeon).", "phonopy, phonon density of states from given force constants (16 atoms): 6 s on 1 vCPU (Intel Xeon).", "phonopy, phonon dispersion from given force constants (16 atoms): 1 s on 1 vCPU (Intel Xeon).", "Together these used 7.9 vCPU-hours."]}}